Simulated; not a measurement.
{"formula": "Ac4SbBr5", "space_group": "C2/m", "property": "electric field gradients and quadrupole couplings", "method": {"name": "r²SCAN+rVV10", "program": "dft", "known_error": "In our tests on 74 crystals, none a known magnet or with a U, 83 quadrupole couplings lay typically 10% from the measured ones, but small ones can be far off, and in four salts with nearly degenerate d orbitals Fe's Mössbauer splittings were mostly 1.6 to 3 times too large."}, "notes": ["The gradients are for atoms at rest. Vzz is the tensor's principal value of largest size. A coupling is the size of eQVzz/h, for the isotope's tabulated quadrupole moment Q (Stone, IAEA, INDC(NDS)-0833, 2021). A site's number counts its element's sites in the structure's order.", "Spin–orbit coupling is left out, which can move the gradients at and beside Sb. In our tests it moved some heavy elements' by next to nothing, and Bi's in Bi₂Se₃ by over half.", "We haven't compared a gradient at Ac1 and Ac2 with measurement, so the known error doesn't cover it.", "The gradients are those of the magnetic state, whose order, uneven filling of the orbitals or slight distortion can give a site a gradient or an asymmetry that the structure's symmetry forbids. Where it makes a site's atoms differ, the largest is given. An NQR line leaves out the hyperfine field of that order, which would split it.", "The remaining notes are on the crystal's structure and ground state.", "Without a U, r²SCAN+rVV10 can turn an insulating oxide or halide with moments into a metal.", "r²SCAN+rVV10 can give a metal moments that are too large, or that the real one lacks, and can choose the wrong order."], "caution": "Some of these results are doubtful; see the notes after them.", "values": {"sites": {"Ac1": {"Vzz_1e21_V_per_m2": -12.7, "asymmetry": 0.78}, "Ac2": {"Vzz_1e21_V_per_m2": 4.4, "asymmetry": 0.48}, "Sb": {"Vzz_1e21_V_per_m2": -5.77, "asymmetry": 0.86, "isotope": "121Sb", "quadrupole_coupling_size_MHz": 75.8, "highest_NQR_line_MHz": 20.5}, "Br1": {"Vzz_1e21_V_per_m2": -11.4, "asymmetry": 0.02, "Vzz_axis": "at 86° to its shortest bond (to Ac)", "isotope": "79Br", "quadrupole_coupling_size_MHz": 85.1, "highest_NQR_line_MHz": 42.5}, "Br2": {"Vzz_1e21_V_per_m2": 3.99, "asymmetry": 0.22, "Vzz_axis": "at 27° to its shortest bond (to Ac)", "isotope": "79Br", "quadrupole_coupling_size_MHz": 29.8, "highest_NQR_line_MHz": 15.0}, "Br3": {"Vzz_1e21_V_per_m2": 1.84, "asymmetry": 0.78, "Vzz_axis": "at 73° to its shortest bond (to Ac)", "isotope": "79Br", "quadrupole_coupling_size_MHz": 13.7, "highest_NQR_line_MHz": 7.52}}}, "structure": {"cell": {"a": 19.135, "b": 4.315, "c": 9.415, "beta": 104.97}, "sites": [["Ac", "4i", 0.1767, 0, 0.0701], ["Ac", "4i", 0.4823, 0, 0.745], ["Sb", "2a", 0, 0, 0], ["Br", "2c", 0, 0, 0.5], ["Br", "4i", 0.3494, 0, 0.2074], ["Br", "4i", 0.3132, 0, 0.6705]], "relaxed_in": "r²SCAN+rVV10", "starting_structure": "a guess, made by putting other elements into a known structure and scaling its cell"}, "ground_state": {"method": "r²SCAN+rVV10", "program": "dft", "energy_above_hull_meV_per_atom": 127, "magnetic_order": "antiferromagnetic", "kind_of_order_is_decided_in_this_method": false}, "notes_on_the_results": {"notes": ["By Löwdin's projections, Br1's p orbital along the axis of Vzz holds 1.83 electrons, and the two across it 1.72 each on average; Br2's p orbital along the axis of Vzz holds 1.71 electrons, and the two across it 1.76 each on average; Br3's p orbital along the axis of Vzz holds 1.75 electrons, and the two across it 1.76 each on average. These counts move charge from anions to cations, so they compare only between sites with like neighbours, and to about 0.03 electron. In our tests an imbalance of under 0.2 electron followed the gradient poorly.", "At Ac1, Ac2 and Sb, a coarser mesh of k-points may change the gradient by up to a quarter, or by 0.04 × 10²¹ V/m² where it is small.", "Where the asymmetry is near 1, Vzz's sign and axis say little.", "The remaining notes are on the crystal's structure and ground state.", "The magnetic order is undecided, since the lowest states are too close to rank with confidence."]}, "run_times": {"this_property": ["r²SCAN+rVV10 single point with electric field gradients, 2 runs (20 atoms, spin-polarised): 7.1 min (144 k-points) and 7.8 min (324 k-points) on 16 vCPUs (Intel Xeon).", "r²SCAN+rVV10 single point (20 atoms, 144 k-points, spin-polarised): 5.3 min on 16 vCPUs (Intel Xeon).", "Together these used 5.4 vCPU-hours."]}}